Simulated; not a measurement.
{"formula": "MnNi6As", "space_group": "P4/mmm", "property": "plasma frequency and Fermi velocity", "method": {"name": "r²SCAN", "program": "The DFT code and BoltzTraP2 26.3.1", "known_error": "In our tests on 28 metals, its plasma frequencies missed the measured ones by 13% in the median and were mostly too high, most of all in the magnets Fe and FeSn, at 1.7 and 2.6 times the measured."}, "notes": ["BoltzTraP2 interpolated the bands from 3633 irreducible k-points. The sums over the Fermi surface are at 300 K, without spin–orbit coupling. The plasma frequency is Drude's, unscreened. All electrons are taken to have one mean free path λ, which isn't calculated. Correlations that make electrons heavier are left out.", "These are the figures of the magnetic order that is given, and can change much with that order.", "The remaining notes are on the crystal's structure and ground state.", "r²SCAN can give a metal moments that are too large, or that the real one lacks, and can choose the wrong order."], "structure": {"cell": {"a": 5.025, "c": 3.555}, "sites": [["Mn", "1a", 0, 0, 0], ["Ni", "2f", 0, 0.5, 0], ["Ni", "4k", 0.2493, 0.2493, 0.5], ["As", "1c", 0.5, 0.5, 0]], "relaxed_in": "r²SCAN", "starting_structure": "a calculated one from the Alexandria database"}, "values": {"plasma_frequency_eV": 4.13, "rms_fermi_velocity_1e5_m_per_s": 3.69, "resistivity_times_mean_free_path_1e-16_ohm_m2": 12.3, "lowest_plasma_frequency_eV": 4.04, "highest_plasma_frequency_eV": 4.31, "resistivity_times_mean_free_path_along_best_axis_1e-16_ohm_m2": 11.3, "resistivity_times_mean_free_path_along_worst_axis_1e-16_ohm_m2": 12.9, "spin_polarisation_of_current_percent": 59}, "ground_state": {"method": "r²SCAN", "program": "dft", "energy_above_hull_meV_per_atom": 32, "magnetic_order": "ferromagnetic"}, "notes_on_the_results": {"notes": ["The plasma frequency is 4.04 eV in the ab plane and 4.31 along c, with a root mean square of 4.13.", "The resistivity times λ is 12.9 × 10⁻¹⁶ Ω m² in the ab plane and 11.3 along c, with a harmonic mean of 12.3.", "The mean plasma frequency is 3.69 eV for the majority spin and 1.86 eV for the minority spin, which add in squares. In these sums the two spins have 0.20 and 0.33 states per eV and atom, with root-mean-square velocities of 5.34 and 2.11 × 10⁵ m/s. With one relaxation time, the current's spin polarisation is 59%, in favour of the majority spin."]}, "run_times": {"this_property": ["r²SCAN single point with band energies, 17 runs (8 atoms, 980 k-points, spin-polarised): from 16 s (bands at 320 k-points) to 30 s (bands at 525 k-points) on 16 vCPUs (AMD EPYC), summing to 6.2 min.", "BoltzTraP2, band interpolation and Boltzmann transport, 4 runs (8 atoms, 14 bands): from 11 s (90 irreducible k-points) to 31 s (1,365 irreducible k-points) on 4 vCPUs (AMD EPYC), summing to 74 s.", "BoltzTraP2, band interpolation and Boltzmann transport (8 atoms, 14 bands, 3,633 irreducible k-points): 74 s on 32 vCPUs (Intel Xeon).", "Together these used 2.4 vCPU-hours."]}}